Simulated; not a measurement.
{"formula": "CaLa2MgRu", "space_group": "P4/mmm", "property": "optical response and colour of a metal", "method": {"name": "r²SCAN", "program": "dft", "known_error": "In our tests on 21 metals, its reflectance near 633 nm missed the measured one by 4 percentage points in the median, but by 19 to 28 in copper, TiN and AuAl₂, and in an earlier test by 38 in VN."}, "notes": ["The spectrum is that of independent particles, without local fields or spin–orbit coupling. The free electrons' damping isn't calculated, but taken as 0.1 eV. The transitions between bands are smeared by 0.1 eV, and their lifetimes, which would smooth peaks and dips, are left out.", "A reflectance is a flat surface's at normal incidence, and the colour is that of its mirror reflection in daylight. They and ε are means over polarisations. The film is free-standing and has that mean ε, and the sunlight is AM1.5G. The sphere is far smaller than the wavelength, and a value for a range is a mean over photon energy. The dip is the lowest clear local minimum from 390 to 750 nm, and its place is only rough.", "r²SCAN misplaces the f levels of La, so the transitions from or to them are unreliable.", "The lowest plasmon is taken as the first energy at which ε₁ rises through zero with an ε₂ under 2, or under 5 if that zero is sharp. The strongest peak of energy loss can lie far higher. Over 8 eV ε₁ often grazes zero, so the plasmon can be many eV wide, and another zero could have counted. Its energy hasn't been tested against measurement."], "values": {"unscreened_plasma_energy_of_free_electrons_eV": 2.91, "least_unscreened_plasma_energy_over_polarisations_eV": 2.61, "polarisation_of_plasmon_and_onset": "across c", "lowest_plasmon_eV": 11.16, "interband_onset_eV": null, "reflectance_percent": {"450 nm": 48, "550 nm": 53, "633 nm": 62, "650 nm": 63}, "permittivity_at_633_nm": {"ε1": -6.6, "ε2": 13}, "dip_in_reflectance": {"wavelength_nm": 390, "reflectance_percent": 39}, "interband_ε2": {"0.5 eV": 70, "0.75 eV": 51, "1 eV": 36, "1.25 eV": 27, "1.5 eV": 19, "2 eV": 12, "3 eV": 8.0, "5 eV": 4.6}, "plasmonic_quality_−ε1/ε2_at_633_nm": 0.53, "colour_CIELAB": {"L*": 78, "a*": 4, "b*": 8, "C*": 9}, "sunlight_absorbed_by_an_opaque_piece_percent": 40, "daylight_through_a_10_nm_film_percent": 37, "width_of_hyperbolic_range_eV": 0.0, "absorption_of_a_small_sphere_in_water_um2_per_um3": {"400 to 700 nm": 28, "700 to 1350 nm": 5.6}, "mean_interband_ε2_from_800_to_2500_nm": 38}, "structure": {"cell": {"a": 5.403, "c": 5.531}, "sites": [["Ca", "1a", 0, 0, 0], ["La", "2e", 0, 0.5, 0.5], ["Mg", "1c", 0.5, 0.5, 0], ["Ru", "1d", 0.5, 0.5, 0.5]], "relaxed_in": "r²SCAN", "starting_structure": "a calculated one from the Alexandria database"}, "ground_state": {"method": "r²SCAN", "program": "dft", "energy_above_hull_meV_per_atom": 85, "magnetic_order": "none"}, "notes_on_the_results": {"notes": ["The free electrons' plasma energy is 2.91 eV (3.0 across c and 2.6 along c). The plasmon is given for light polarised across c, where the crystal conducts best. With the transitions between bands, the lowest plasmon lies at 11.16 eV, where that polarisation's ε₁ rises through zero and ε₂, with the free electrons' part, is 0.30. By axis, the lowest plasmons are: none under 8 eV across c and 4.91 eV (a zero at 2.97 eV is too damped) along c.", "Up to 8 eV, the mean ε₂ of the transitions between bands has a local peak of 5.8 at 5.5 eV. For light polarised across c, the ε₂ of the transitions between bands is already over 1 at 0.3 eV, the lowest energy that is looked at, so no onset is given. A clear window, in which it stays under 1 just above the plasmon, is looked for only where the plasmon lies under 5 eV.", "At 633 nm, depending on the polarisation, it reflects 59% across c and 67% along c, a contrast of 8 points.", "The absorption of a small sphere of it in water has no strong, clear peak between 0.5 and 5 eV, but rises to 87 μm² per μm³ by 5 eV. The sphere's plasmon needs ε₁ near −3.5 and a small ε₂.", "From 4.91 eV to 5.50 eV, ε₁ is negative for one polarisation and positive for another, and that is the widest of several such stretches. But to count as hyperbolic it has to be larger in size than ε₂ in both, and no such range is 0.05 eV wide. Within that stretch it comes nearest at 5.36 eV, where ε is −2.2 + 5.8i across c and 1.1 + 4.0i along c."]}, "run_times": {"this_property": ["r²SCAN single point with independent-particle optics (5 atoms, 360 k-points, 180-point k-mesh for the optics, 108 bands, k·p interpolation between the k-points): 48 s on 4 vCPUs (AMD EPYC)."]}}